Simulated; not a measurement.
{"formula": "PbS", "space_group": "Fm-3m", "property": "the elastic constants, and the bulk, shear and Young's moduli", "method": {"name": "small strains, starting from the crystal as relaxed in AM05", "program": "VASP 6.6.1", "run_in": "AM05", "as_run": ["VASP strained the relaxed crystal, in AM05."], "in_general": "The cell is strained slightly along each independent direction, its atoms are relaxed, and the elastic constants are read from the stresses, in the ground state's own method and magnetic order. The moduli are Hill's means for a dense polycrystal at 0 K. They say how a perfect crystal gives at first, and nothing of when it yields or breaks. Our DFT code, VASP or ABINIT gives the forces and stresses, and our own scripts fit the constants to them. Outside our DFT code they also relax the atoms, and they correct VASP's stress for its cutoff."}, "notes": ["VASP strained the relaxed crystal, in AM05."], "values": {"bulk_modulus_in_GPa": 58, "shear_modulus_in_GPa": 33, "Young's_modulus_in_GPa": 83}, "structure": {"cell": {"a": 5.916}, "sites": [["Pb", "4a", 0, 0, 0], ["S", "4b", 0.5, 0.5, 0.5]], "relaxed_in": "AM05", "starting_structure": "a measured one from the Crystallography Open Database"}, "notes_on_the_results": {"notes": ["Elastic constants in GPa (atoms relaxed under strains of about 1%): C₁₁ = 142, C₁₂ = 15.8, C₄₄ = 20.3.", "A polycrystal, by Hill's mean: bulk modulus 58.0 GPa, shear modulus 32.7 GPa, Young's modulus 82.6 GPa, Poisson's ratio 0.26."]}, "run_times": {"this_calculation": ["The learned potential PET-OMat, finite-difference Hessian to precondition DFT's relaxation, 2 runs (2 atoms): 1 s each on 4 vCPUs (Intel Xeon).", "VASP, AM05 relaxation in a fixed cell for the elastic constants, 2 runs (2 atoms, 1,024 k-points, 1 step): 20 to 21 s each on 16 vCPUs (AMD EPYC).", "Together these used 11 vCPU-minutes."]}}